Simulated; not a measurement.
{"material": "Au(001) on B-ended W₂B(001) (CuAl₂ structure)", "family": "metal films on borides", "design": {"metal": "Au(001)", "substrate": "W2B(001):B"}, "interface": "Au(001) on B-ended W₂B(001) (CuAl₂ structure)", "metal_structure": "fcc", "model": "A clean film on a clean face, at 0 K. It is strained to a common cell with at least six of its atoms to a layer, and never to a smaller one or a multiple of that, even where the two lattices match, so it usually meets the face at many different sites. The work of adhesion is the work to part them, or twice the metal's surface energy if that is less. The contact angle follows from it by the Young–Dupré equation.", "method": "r²SCAN+rVV10 with PAW at 450 eV, in the DFT code. The learned potential PET-MAD searched for the face's reconstruction and the film's placing, and DFT relaxed the lowest that it found, with the ceramic's lower half held and the film's outer layers rigid. There is no dipole correction. Each material's crystal and surface energy, and an insulator's band edges, were calculated once beforehand, and aren't among this design's timed runs.", "check_against_measurements": {"summary": "The work of adhesion was compared with published wetting, mostly read at second hand (Samsonov 1973, Passerone 2006 and 2007, and others). Nearly all is of liquid drops, whose works were divided by 0.78, the median ratio of the liquids' measured tensions to the calculated surface energies. On 18 pairs, changes were 1.21 J/m² off, against 1.36 for predicting none. All 18 were calculated to wet fully, though 13 were measured at over 90°, perhaps on oxidised faces. Each value is then twice the metal's surface energy, whatever the substrate. With one disputed pair, Cu on TiB₂, the method is no better than predicting no change. The height is unchecked. Those pairs are all on TiB₂, ZrB₂ and HfB₂, so the other borides are unchecked, as are films of Sb, Bi and compounds.", "properties": {"work of adhesion": {"bar": "missed, with an error in a change of 1.21 J/m² where at most 0.45 was allowed, and 55% of signs right where 80% were needed", "least_change_taken_as_resolved": "1.3 J/m²"}}}, "warnings": ["This face's ending names its highest atoms, or an ionic crystal's highest cation, which needn't make up its whole outer plane.", "To fit the cell, the film is strained by over 7% in one direction, far more than a thick film would hold. The work to part is that strained film's, while the metal's surface energy, which sets the contact angle and caps the work of adhesion, is the unstrained one."], "caution": "Some of these results are doubtful; see the notes after them.", "work_of_adhesion_J_per_m2": 2.77, "work_to_part_J_per_m2": 2.77, "work_to_part_before_sides_relax_J_per_m2": 3.07, "work_to_part_by_PET_MAD_J_per_m2": 2.25, "given_back_as_sides_relax_J_per_m2": {"film": 0.23, "ceramic": 0.07}, "contact_angle_degrees": 9, "metal_surface_energy_J_per_m2": 1.39, "ceramic_surface_energy_mean_of_both_faces_J_per_m2": 3.58, "first_layer_above_highest_ceramic_atom_angstrom": 1.63, "first_layer_to_nearest_ceramic_atom": {"Au–W": {"least_angstrom": 2.78, "mean_angstrom": 2.86, "film_atoms": 14, "film_atoms_near_the_least": 14, "near_means_within_angstrom": 0.35}, "Au–B": {"least_angstrom": 2.15, "mean_angstrom": 2.31, "film_atoms": 14, "film_atoms_near_the_least": 12, "near_means_within_angstrom": 0.35}}, "in_the_top_angstrom_of_a_cell_of_the_bare_face": "2 B and 4 W", "area_angstrom2": 123.2, "film_principal_strains": [0.094, -0.0427], "angle_as_laid_between_film_shortest_in_plane_bond_and_face_shortest_repeat_degrees": 0.0, "k_mesh": [5, 1, 1], "crystals": ["W₂B is indexed in I4/mcm, with a = 5.551 Å, c = 4.748 Å, as DFT relaxed it. It started from the Crystallography Open Database's entry 1511333, which PET-MAD relaxed first."], "structure_relaxed_by_PET_MAD": {"cell_angstrom": [[5.551, 0.0, 0.0], [0.0, 22.203, 0.0], [0.0, 0.0, 26.788]], "elements": ["W", "W", "W", "W", "W", "W", "W", "W", "W", "W", "W", "W", "W", "W", "W", "W", "B", "B", "B", "B", "B", "B", "B", "B", "W", "W", "W", "W", "W", "W", "W", "W", "W", "W", "W", "W", "W", "W", "W", "W", "B", "B", "B", "B", "B", "B", "B", "B", "W", "W", "W", "W", "W", "W", "W", "W", "W", "W", "W", "W", "W", "W", "W", "W", "B", "B", "B", "B", "B", "B", "B", "B", "W", "W", "W", "W", "W", "W", "W", "W", "W", "W", "W", "W", "W", "W", "W", "W", "B", "B", "B", "B", "B", "B", "B", "B", "Au", "Au", "Au", "Au", "Au", "Au", "Au", "Au", "Au", "Au", "Au", "Au", "Au", "Au", "Au", "Au", "Au", "Au", "Au", "Au", "Au", "Au", "Au", "Au", "Au", "Au", "Au", "Au", "Au", "Au", "Au", "Au", "Au", "Au", "Au", "Au", "Au", "Au", "Au", "Au", "Au", "Au", "Au", "Au", "Au", "Au", "Au", "Au", "Au", "Au", "Au", "Au", "Au", "Au", "Au", "Au"], "positions_angstrom": [[4.522, 1.905, 5.502], [4.522, 7.456, 5.502], [4.522, 13.006, 5.502], [4.522, 18.557, 5.502], [1.036, 3.651, 5.5], [1.036, 9.202, 5.5], [1.036, 14.753, 5.5], [1.036, 20.304, 5.5], [1.902, 1.037, 5.5], [1.902, 6.588, 5.5], [1.902, 12.139, 5.5], [1.902, 17.69, 5.5], [3.643, 4.522, 5.502], [3.643, 10.073, 5.502], [3.643, 15.624, 5.502], [3.643, 21.175, 5.502], [2.777, 2.777, 6.728], [2.777, 8.328, 6.728], [2.777, 13.878, 6.728], [2.777, 19.429, 6.728], [0.0, 0.002, 6.361], [0.0, 5.552, 6.361], [0.0, 11.103, 6.361], [0.0, 16.654, 6.361], [1.798, 4.615, 7.799], [1.798, 10.165, 7.799], [1.798, 15.716, 7.799], [1.798, 21.267, 7.799], [3.756, 0.938, 7.797], [3.756, 6.488, 7.797], [3.756, 12.039, 7.797], [3.756, 17.59, 7.797], [4.614, 3.754, 7.798], [4.614, 9.304, 7.798], [4.614, 14.855, 7.798], [4.614, 20.406, 7.798], [0.937, 1.797, 7.798], [0.937, 7.348, 7.798], [0.937, 12.899, 7.798], [0.937, 18.45, 7.798], [0.0, 0.0, 9.002], [0.0, 5.551, 9.002], [0.0, 11.102, 9.002], [0.0, 16.652, 9.002], [2.775, 2.775, 9.002], [2.775, 8.326, 9.002], [2.775, 13.877, 9.002], [2.775, 19.428, 9.002], [4.6, 1.829, 10.211], [4.603, 7.39, 10.205], [4.614, 12.949, 10.194], [4.607, 18.503, 10.197], [0.946, 3.697, 10.191], [0.944, 9.272, 10.23], [0.95, 14.831, 10.208], [0.957, 20.369, 10.216], [1.843, 0.934, 10.194], [1.85, 6.49, 10.194], [1.838, 12.049, 10.203], [1.835, 17.61, 10.21], [3.718, 4.593, 10.21], [3.713, 10.153, 10.232], [3.716, 15.726, 10.194], [3.725, 21.257, 10.218], [2.787, 2.771, 11.415], [2.772, 8.334, 11.429], [2.767, 13.901, 11.388], [2.78, 19.437, 11.433], [0.005, -0.007, 11.412], [-0.007, 5.529, 11.371], [-0.001, 11.096, 11.414], [0.013, 16.658, 11.402], [1.83, 4.636, 12.536], [1.796, 10.155, 12.632], [1.849, 15.711, 12.586], [1.838, 21.277, 12.578], [3.713, 0.931, 12.565], [3.702, 6.491, 12.558], [3.67, 12.042, 12.491], [3.722, 17.577, 12.522], [4.625, 3.721, 12.584], [4.574, 9.277, 12.629], [4.61, 14.796, 12.535], [4.62, 20.361, 12.577], [0.946, 1.852, 12.52], [0.896, 7.387, 12.493], [0.926, 12.94, 12.56], [0.937, 18.499, 12.564], [0.01, 0.015, 13.394], [0.005, 5.577, 13.313], [-0.066, 11.15, 13.373], [-0.007, 16.617, 13.342], [2.767, 2.814, 13.338], [2.71, 8.278, 13.373], [2.781, 13.852, 13.317], [2.784, 19.417, 13.387], [5.026, 17.904, 15.027], [6.166, 14.567, 14.969], [6.704, 11.58, 15.153], [6.642, 8.561, 15.006], [6.178, 4.759, 15.198], [5.023, 1.858, 14.912], [6.09, 20.695, 15.066], [7.798, 17.581, 14.913], [8.96, 14.68, 15.196], [9.401, 10.866, 14.997], [9.496, 7.85, 15.142], [8.935, 4.868, 14.968], [7.802, 1.539, 15.027], [8.866, 20.952, 15.059], [7.603, 19.232, 17.17], [7.624, 16.094, 17.241], [7.743, 12.97, 17.256], [7.849, 9.796, 17.22], [7.728, 6.554, 17.086], [7.642, 3.36, 17.197], [7.594, 0.106, 17.278], [4.823, 19.335, 17.279], [4.868, 16.08, 17.197], [4.949, 12.885, 17.091], [5.073, 9.648, 17.215], [4.972, 6.472, 17.257], [4.847, 3.344, 17.243], [4.823, 0.209, 17.172], [6.303, 17.651, 19.238], [6.303, 14.479, 19.238], [6.303, 11.307, 19.238], [6.303, 8.135, 19.238], [6.303, 4.963, 19.238], [6.303, 1.792, 19.238], [6.303, 20.823, 19.238], [9.078, 17.651, 19.238], [9.078, 14.479, 19.238], [9.078, 11.307, 19.238], [9.078, 8.135, 19.238], [9.078, 4.963, 19.238], [9.078, 1.792, 19.238], [9.078, 20.823, 19.238], [7.69, 19.237, 21.288], [7.69, 16.065, 21.288], [7.69, 12.893, 21.288], [7.69, 9.721, 21.288], [7.69, 6.549, 21.288], [7.69, 3.378, 21.288], [7.69, 0.206, 21.288], [4.915, 19.237, 21.288], [4.915, 16.065, 21.288], [4.915, 12.893, 21.288], [4.915, 9.721, 21.288], [4.915, 6.549, 21.288], [4.915, 3.378, 21.288], [4.915, 0.206, 21.288]]}, "structure_relaxed_by_DFT": {"cell_angstrom": [[5.551, 0.0, 0.0], [0.0, 22.203, 0.0], [0.0, 0.0, 26.788]], "elements": ["W", "W", "W", "W", "W", "W", "W", "W", "W", "W", "W", "W", "W", "W", "W", "W", "B", "B", "B", "B", "B", "B", "B", "B", "W", "W", "W", "W", "W", "W", "W", "W", "W", "W", "W", "W", "W", "W", "W", "W", "B", "B", "B", "B", "B", "B", "B", "B", "W", "W", "W", "W", "W", "W", "W", "W", "W", "W", "W", "W", "W", "W", "W", "W", "B", "B", "B", "B", "B", "B", "B", "B", "W", "W", "W", "W", "W", "W", "W", "W", "W", "W", "W", "W", "W", "W", "W", "W", "B", "B", "B", "B", "B", "B", "B", "B", "Au", "Au", "Au", "Au", "Au", "Au", "Au", "Au", "Au", "Au", "Au", "Au", "Au", "Au", "Au", "Au", "Au", "Au", "Au", "Au", "Au", "Au", "Au", "Au", "Au", "Au", "Au", "Au", "Au", "Au", "Au", "Au", "Au", "Au", "Au", "Au", "Au", "Au", "Au", "Au", "Au", "Au", "Au", "Au", "Au", "Au", "Au", "Au", "Au", "Au", "Au", "Au", "Au", "Au", "Au", "Au"], "positions_angstrom": [[4.522, 1.905, 5.502], [4.522, 7.456, 5.502], [4.522, 13.006, 5.502], [4.522, 18.557, 5.502], [1.036, 3.651, 5.5], [1.036, 9.202, 5.5], [1.036, 14.753, 5.5], [1.036, 20.304, 5.5], [1.902, 1.037, 5.5], [1.902, 6.588, 5.5], [1.902, 12.139, 5.5], [1.902, 17.69, 5.5], [3.643, 4.522, 5.502], [3.643, 10.073, 5.502], [3.643, 15.624, 5.502], [3.643, 21.175, 5.502], [2.777, 2.777, 6.728], [2.777, 8.328, 6.728], [2.777, 13.878, 6.728], [2.777, 19.429, 6.728], [0.0, 0.002, 6.361], [0.0, 5.552, 6.361], [0.0, 11.103, 6.361], [0.0, 16.654, 6.361], [1.798, 4.615, 7.799], [1.798, 10.165, 7.799], [1.798, 15.716, 7.799], [1.798, 21.267, 7.799], [3.756, 0.938, 7.797], [3.756, 6.488, 7.797], [3.756, 12.039, 7.797], [3.756, 17.59, 7.797], [4.614, 3.754, 7.798], [4.614, 9.304, 7.798], [4.614, 14.855, 7.798], [4.614, 20.406, 7.798], [0.937, 1.797, 7.798], [0.937, 7.348, 7.798], [0.937, 12.899, 7.798], [0.937, 18.45, 7.798], [0.0, 0.0, 9.002], [0.0, 5.551, 9.002], [0.0, 11.102, 9.002], [0.0, 16.652, 9.002], [2.775, 2.775, 9.002], [2.775, 8.326, 9.002], [2.775, 13.877, 9.002], [2.775, 19.428, 9.002], [4.597, 1.825, 10.193], [4.598, 7.383, 10.185], [4.612, 12.938, 10.179], [4.6, 18.495, 10.182], [0.956, 3.706, 10.179], [0.943, 9.278, 10.204], [0.956, 14.832, 10.185], [0.964, 20.372, 10.198], [1.83, 0.939, 10.184], [1.842, 6.496, 10.181], [1.827, 12.053, 10.188], [1.828, 17.61, 10.196], [3.725, 4.59, 10.187], [3.712, 10.144, 10.205], [3.726, 15.717, 10.181], [3.732, 21.255, 10.2], [2.788, 2.778, 11.39], [2.769, 8.334, 11.406], [2.769, 13.895, 11.359], [2.782, 19.432, 11.409], [0.006, -0.003, 11.393], [-0.007, 5.536, 11.345], [-0.007, 11.094, 11.392], [0.013, 16.65, 11.376], [1.829, 4.639, 12.528], [1.788, 10.144, 12.594], [1.85, 15.696, 12.565], [1.836, 21.263, 12.56], [3.721, 0.944, 12.554], [3.702, 6.504, 12.546], [3.67, 12.042, 12.488], [3.739, 17.581, 12.516], [4.625, 3.731, 12.562], [4.563, 9.284, 12.592], [4.605, 14.787, 12.527], [4.612, 20.368, 12.558], [0.964, 1.85, 12.515], [0.894, 7.39, 12.486], [0.929, 12.926, 12.544], [0.946, 18.487, 12.551], [0.012, 0.018, 13.398], [-0.003, 5.587, 13.291], [-0.066, 11.138, 13.36], [0.004, 16.597, 13.317], [2.78, 2.834, 13.322], [2.709, 8.289, 13.363], [2.773, 13.841, 13.297], [2.788, 19.411, 13.398], [5.098, 17.838, 15.02], [6.168, 14.592, 14.972], [6.776, 11.578, 15.089], [6.691, 8.548, 15.007], [6.176, 4.74, 15.168], [5.095, 1.782, 14.907], [6.051, 20.671, 15.035], [7.87, 17.645, 14.905], [8.957, 14.693, 15.169], [9.463, 10.881, 15.006], [9.556, 7.848, 15.087], [8.938, 4.837, 14.97], [7.873, 1.589, 15.02], [8.827, 20.963, 15.033], [7.576, 19.251, 17.102], [7.617, 16.099, 17.156], [7.753, 12.982, 17.173], [7.843, 9.823, 17.144], [7.738, 6.566, 16.975], [7.635, 3.364, 17.147], [7.574, 0.107, 17.194], [4.799, 19.322, 17.195], [4.862, 16.066, 17.148], [4.958, 12.86, 16.972], [5.067, 9.606, 17.141], [4.982, 6.449, 17.173], [4.84, 3.33, 17.156], [4.8, 0.179, 17.102], [6.294, 17.646, 19.116], [6.294, 14.474, 19.116], [6.294, 11.302, 19.116], [6.294, 8.13, 19.116], [6.294, 4.958, 19.116], [6.294, 1.786, 19.116], [6.294, 20.818, 19.116], [9.07, 17.646, 19.116], [9.07, 14.474, 19.116], [9.07, 11.302, 19.116], [9.07, 8.13, 19.116], [9.07, 4.958, 19.116], [9.07, 1.786, 19.116], [9.07, 20.818, 19.116], [7.682, 19.232, 21.166], [7.682, 16.06, 21.166], [7.682, 12.888, 21.166], [7.682, 9.716, 21.166], [7.682, 6.544, 21.166], [7.682, 3.372, 21.166], [7.682, 0.2, 21.166], [4.907, 19.232, 21.166], [4.907, 16.06, 21.166], [4.907, 12.888, 21.166], [4.907, 9.716, 21.166], [4.907, 6.544, 21.166], [4.907, 3.372, 21.166], [4.907, 0.2, 21.166]]}, "notes_on_the_results": {"warnings": ["The first layer's atoms have moved sideways against one another by 0.7 Å in rms, so that layer has turned or rearranged under the rest of the film, and the results are for that structure. In PET-MAD this placing takes 2.25 J/m² to part, against a median of 2.24 for all 16."]}, "run_times": ["search of a film's placings with PET-MAD (152 atoms): 130 s on 16 vCPUs (AMD EPYC).", "r²SCAN+rVV10 relaxation of a slab, 5 runs (56 to 152 atoms): 70 to 974 s each on 16 vCPUs (AMD EPYC)."]}